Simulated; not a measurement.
{"formula": "LiGaI4", "space_group": "P2_1/c", "property": "effective masses", "method": {"name": "r²SCAN+rVV10 without spin–orbit coupling or phonons, as the bare bands' conductivity masses, averaged over each edge's carriers at 300 K", "program": "The DFT code and BoltzTraP2 26.3.1", "known_error": "In our tests against HSE06 with spin–orbit coupling, r²SCAN's mean masses were 8% off for the electrons of 12 semiconductors and 13% off for the holes of nine, which were mostly too light."}, "notes": ["A carrier's mass is the harmonic mean over directions.", "The distance to the next band is the least at one k-point, among the states within 0.1 eV of the edge.", "Spin–orbit coupling on its heavy atoms can change the masses markedly.", "Coordinates of k are in the reciprocal axes of the conventional cell.", "The remaining notes are on the crystal's structure and ground state.", "The gap of a halide in r²SCAN+rVV10 is typically 25 to 35% too narrow, by our tests.", "With spin–orbit coupling a gap in r²SCAN+rVV10 is usually too narrow, so it needn't be nearer the real one than the gap without."], "caution": "The crystal's structure or ground state is in some doubt; see the notes after the results.", "structure": {"cell": {"a": 8.031, "b": 7.328, "c": 14.659, "beta": 92.67}, "sites": [["Li", "4e", 0.1465, 0.0071, 0.3776], ["Ga", "4e", 0.2974, 0.1743, 0.5986], ["I", "4e", 0.0623, 0.1727, 0.1866], ["I", "4e", 0.1892, 0.6537, 0.0674], ["I", "4e", 0.3129, 0.1704, 0.9436], ["I", "4e", 0.4313, 0.6859, 0.8053]], "relaxed_in": "r²SCAN+rVV10", "starting_structure": "a calculated one from the Materials Project"}, "values": {"electron_mass_mₑ": 1.5, "electron_masses_by_direction_mₑ": {"normal to the bc plane": 1.1, "along b": 1.5, "along c": 2.0}, "electron_density_of_states_mass_mₑ": 2.1, "effective_density_of_conduction_states_at_300_K_per_cm3": 7.8e+19, "conduction_bottom_at": "near k = (0, 0.33, 0)", "distance_to_the_next_conduction_band_eV": 0.0, "hole_mass_mₑ": 3.0, "hole_masses_by_direction_mₑ": {"along b": 1.7, "at 14° from the normal to the bc plane": 3.8, "at 14° from c": 6.0}, "hole_density_of_states_mass_mₑ": 4.8, "effective_density_of_valence_states_at_300_K_per_cm3": 2.6e+20, "valence_top_at": "Γ", "distance_to_the_next_valence_band_eV": 0.0}, "ground_state": {"method": "r²SCAN+rVV10", "program": "dft", "energy_above_hull_meV_per_atom": 0, "magnetic_order": "none"}, "notes_on_the_results": {"notes": ["The remaining notes are on the crystal's structure and ground state.", "The ground state's band edges weren't searched for again with spin–orbit coupling, so its gap with that may be too wide."]}, "run_times": {"this_property": ["r²SCAN+rVV10 single point with band energies, 7 runs (24 atoms, 12 k-points): from 12 s (bands at 2 k-points) to 2.5 min (bands at 320 k-points) on 16 vCPUs (AMD EPYC), summing to 9.6 min.", "BoltzTraP2, band interpolation and Boltzmann transport (24 atoms, 14 bands, 552 irreducible k-points): 11 s on 4 vCPUs (AMD EPYC).", "Together these used 2.6 vCPU-hours."]}}